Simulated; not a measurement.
{"subject": "Segregation of H to the coincidence interface of Mo(110) with TiN(001)", "series": ["Guests at the coincidence interface of Mo(110) with TiN(001), in which the guest changes", "H at the interfaces of Mo (bcc), in which the other material or the faces that meet changes"], "method": "Plane-wave PAW r²SCAN, at a cutoff of 510 eV, with no spin–orbit coupling, zero-point energy or entropy. The periodic cell has 150 sites and one guest for every 0.84 nm² of the interface, 8.2 Å from its images. Its size is fixed, and its second interface, whose atoms are held, is 13.4 Å away across the Mo. The learned potential PET-MAD proposed forms at the interface from 70 starts. r²SCAN relaxed 9 of those forms, mostly the likeliest to be lowest. The perfect crystal, in a cell of 128 sites, was searched likewise. The starts had the guest both on sites and in holes, and an atom that it replaces goes to the perfect crystal. A guest beside a vacancy wasn't tried, and a large one may lie lower there. Nor was it tried on the sites of the TiN or inside that, where it may lie lower. Relaxations ran to 0.015 eV/Å, looser than the program's default, on 5 k-points with a Gaussian smearing of 0.25 eV. Each energy is a single point on 30 k-points, at a smearing of 0.15 eV, with a search for lower electronic states, extrapolated to no smearing. In those the program solves a few k-points and interpolates to the rest, which isn't its default, and the search's trials take a coarser mesh. The other cells' meshes are about as dense. The other methods are such single points on r²SCAN's lowest structures, scaled to their own volume of Mo: PBEsol (480 eV, lengths × 0.9932) and RPBE (480 eV, lengths × 1.008). Neighbours are an element's atoms up to 1.25 times as far as its nearest. A segregation energy is a form's energy less that of the guest's lowest form in the perfect crystal, so a negative one means that the interface binds it. Whether the guest would dissolve or precipitate isn't tested.", "known_errors": "In our tests on 6 cases at interfaces, twice the area moved the lowest segregation energy by 0.04 eV on average (8% of the mean size, and at most 0.11 eV), and the change in the work of separation by 0.07 eV on average (8% of the mean size, and at most 0.18 eV). Harder searches on other potentials found a form over 0.05 eV lower, in the bulk or at the interface, in none of 20 random cases, and on the faces in 4 of 20. None of those tests had a compound wire or SiO2. ", "lab_check": "Too few measurements could be compared to pass or fail our segregation energies at interfaces. Against the only one, a loosely measured enthalpy at Al's interface with Al₂O₃, r²SCAN bound the guest too weakly, by 57% of the measured size.", "clean_interface": {"method": "r²SCAN", "surface_cells_of_wire_and_partner": [12, 10], "angle_between_their_shortest_lattice_vectors_deg": 26.2, "wire_strain_percent": 0, "partner_principal_strains_percent": [-1.9, -4.1], "wire_thickness_A": 13.4, "partner_thickness_A": 8.8, "wire_atoms_in_a_full_layer": 12, "wire_atoms_added_at_the_interface": -2, "wires_outer_layers": [{"atoms": 10, "spacing_from_the_partners_first_layer_A": 2.15}], "pairs_across_the_interface": {"Mo-N": {"shortest_A": 2.19, "within_2.7_A": {"pairs_per_nm2": 11.9, "mean_A": 2.21}}, "Mo-Ti": {"shortest_A": 2.7, "within_3.77_A": {"pairs_per_nm2": 47.5, "mean_A": 2.96}}}, "parted_face": "The faces keep the interface's own arrangement or number of atoms, so they aren't both perfect.", "work_of_adhesion_against_a_perfect_face_J_m2": 2.2, "work_of_parting_one_layer_within_the_wire_J_m2": 5.0, "found_by": "learned potentials' searches over translations and the number of the wire's atoms, with the lowest forms relaxed in r²SCAN. The orientation and termination were chosen, and the interface was kept sharp."}, "in_the_perfect_crystal": [{"form": "interstitial", "r²SCAN": {"nearest_site_of_the_clean_cell_A": 1.76, "guest_to_neighbours_A": {"Mo": [1.83, 1.83, 1.83, 1.83]}, "guest_Voronoi_volume_A3": 8.8, "largest_move_of_the_host_A": 0.07, "guest_Bader_charge_e": -0.56}}], "at_the_interface": [{"form": "interstitial, 1.0 Å from the plane", "such_places_per_nm2": 2.37, "r²SCAN": {"nearest_site_of_the_clean_cell_A": 1.99, "guest_to_neighbours_A": {"Ti": [1.96], "Mo": [1.99, 2.1, 2.13]}, "guest_Voronoi_volume_A3": 10.7, "largest_move_of_the_host_A": 0.04, "guest_Bader_charge_e": -0.52, "segregation_energy_eV": -0.94}}, {"form": "interstitial, 1.0 Å from the plane", "such_places_per_nm2": 2.37, "r²SCAN": {"nearest_site_of_the_clean_cell_A": 1.93, "guest_to_neighbours_A": {"Mo": [1.96, 2.04, 2.13, 2.42], "Ti": [2.04], "N": [2.68, 2.9, 3.09, 3.27]}, "guest_Voronoi_volume_A3": 10.6, "largest_move_of_the_host_A": 0.1, "guest_Bader_charge_e": -0.54, "segregation_energy_eV": -0.93}}, {"form": "interstitial, 1.0 Å from the plane", "such_places_per_nm2": 2.37, "r²SCAN": {"nearest_site_of_the_clean_cell_A": 1.91, "guest_to_neighbours_A": {"Ti": [1.95], "Mo": [1.97, 2.0, 2.15], "N": [2.67, 2.89, 2.97, 3.16]}, "guest_Voronoi_volume_A3": 10.5, "largest_move_of_the_host_A": 0.11, "guest_Bader_charge_e": -0.54, "segregation_energy_eV": -0.89}}, {"form": "interstitial, 2.0 Å from the plane", "such_places_per_nm2": 2.37, "r²SCAN": {"nearest_site_of_the_clean_cell_A": 1.89, "guest_to_neighbours_A": {"Mo": [1.94, 1.98, 2.01, 2.19, 2.21]}, "guest_Voronoi_volume_A3": 10.3, "largest_move_of_the_host_A": 0.08, "guest_Bader_charge_e": -0.44, "segregation_energy_eV": -0.84}}, {"form": "interstitial, 1.9 Å from the plane", "such_places_per_nm2": 2.37, "r²SCAN": {"nearest_site_of_the_clean_cell_A": 1.93, "guest_to_neighbours_A": {"Mo": [1.98, 2.01, 2.01, 2.22, 2.45, 2.46]}, "guest_Voronoi_volume_A3": 10.3, "largest_move_of_the_host_A": 0.09, "guest_Bader_charge_e": -0.44, "segregation_energy_eV": -0.81}}, {"form": "interstitial, 1.0 Å from the plane", "such_places_per_nm2": 2.37, "r²SCAN": {"nearest_site_of_the_clean_cell_A": 1.85, "guest_to_neighbours_A": {"Mo": [1.96, 1.97, 1.99, 2.41], "Ti": [1.99], "N": [2.69, 2.86, 3.0, 3.2]}, "guest_Voronoi_volume_A3": 10.0, "largest_move_of_the_host_A": 0.13, "guest_Bader_charge_e": -0.56, "segregation_energy_eV": -0.79}}], "lowest_form": {"segregation_energy_eV": {"r²SCAN": -0.94, "PBEsol": -1.01, "RPBE": -0.89}, "agreement": "The methods agree on the sign. In r²SCAN, PBEsol and RPBE the interface binds the guest. They span 0.12 eV, or 12% of the largest."}, "cohesion": {"method": "The cell is parted between its two materials by 13 Å of vacuum, with a dipole correction, and relaxed. The change in the work of separation is the guest's energy on the faces less that in its lowest form at the interface (Rice and Wang's measure), so a positive one strengthens it and a negative one embrittles it. This is ideal brittle parting, with no plasticity, and it matters only as far as the guest gathers there. r²SCAN relaxed 5 of the potential's forms on the faces. The two materials stay joined at the cell's second interface.", "lab_check": "This sort missed its lab check, of the sign of a guest's effect on adhesion. With the guest in the lowest form that counted on either face, r²SCAN (in some cases r²SCAN+rVV10) had the right sign in 12 of 13 cases where it lowers a measured adhesion, and in 6 of 11 where it raises one (3 of 11 before we found values on oxides' faces unsound, and stopped counting them). With the guest kept on the wire's face those were 9 of 13 and 9 of 11. Most of the measurements are loose, and a bare face can be far more reactive than a real one.", "doubts": ["Some of these results are doubtful; see the notes after them."], "with_the_guest_on_the_face_of_the_wire": {"form": "added, 0.9 Å beyond the outermost plane of the face of Mo", "r²SCAN": {"guest_to_neighbours_A": {"Mo": [1.96, 2.04, 2.08]}, "largest_move_of_the_host_A": 0.08, "guest_Bader_charge_e": -0.53, "change_in_work_function_eV": -0.01, "segregation_energy_eV": -1.61}, "change_in_work_of_separation_eV_per_guest": {"r²SCAN": -0.67, "PBEsol": -0.51, "RPBE": -0.62}, "at_this_coverage": {"r²SCAN": {"J_m2": -0.13, "percent_of_the_clean_work": -4.3}}, "agreement": "The methods agree on the sign. In r²SCAN, PBEsol and RPBE it lowers the work of separation of the interface. They span 0.16 eV, or 24% of the largest."}, "with_the_guest_on_the_face_of_the_other_material": {"form": "added, 1.9 Å beyond the outermost plane of the face of TiN", "r²SCAN": {"guest_to_neighbours_A": {"Ti": [1.75]}, "largest_move_of_the_host_A": 0.27, "guest_Bader_charge_e": -0.53, "change_in_work_function_eV": 0.7, "segregation_energy_eV": -0.45}, "change_in_work_of_separation_eV_per_guest": {"r²SCAN": 0.49, "PBEsol": 0.88, "RPBE": 0.54}, "at_this_coverage": {"r²SCAN": {"J_m2": 0.09, "percent_of_the_clean_work": 3.1}}, "agreement": "The methods agree on the sign. In r²SCAN, PBEsol and RPBE it raises the work of this parting, which isn't the easiest. They span 0.39 eV, or 44% of the largest."}, "notes_on_the_results": {"doubts": ["So its faces are metastable, and the value of a guest that disturbs them is unsure by up to about 1.6 eV."]}}, "structure": {"about": "The lowest form at the interface, relaxed in r²SCAN, in Å, from the guest outwards. The interface is normal to z.", "cell": [[8.186, 0.0, 0.0], [1.819, 10.29, 0.0], [0.0, 0.0, 22.202]], "atoms": "H 0.00 0.00 0.00; Ti 0.33 0.05 1.93; Mo -1.98 -0.10 -0.10; Mo -0.03 2.10 -0.03; Mo 0.70 -2.01 -0.04; Mo -0.61 -1.27 -2.26; Mo 2.65 0.22 -0.12; N -1.73 0.05 2.10; N 0.39 -2.00 2.12; Mo 1.28 1.41 -2.25; N 0.26 2.09 2.13; Mo -1.47 1.35 -2.28; N 2.39 0.06 2.09; Ti -1.68 -2.01 2.06; Mo 2.12 -1.21 -2.28; Ti -1.77 2.13 2.06; Ti 2.33 2.11 2.05; Ti 2.43 -2.02 2.05; N 0.33 0.05 4.16; Mo -3.31 -1.19 -2.27; Mo -1.32 -3.98 0.00; Ti -3.77 0.05 2.01; Mo -3.57 2.49 -0.08; Mo 0.32 -3.82 -2.25; Mo 0.33 0.07 -4.50; Mo 1.97 4.07 0.00; Ti -1.73 0.05 4.20; Mo 0.33 3.95 -2.25; Mo -3.94 -2.38 -0.08; Ti 0.43 -4.08 2.13; Ti 0.38 -1.99 4.22; Ti 0.23 4.18 2.13; Ti 0.28 2.09 4.22; N -3.73 -2.02 2.11; Mo 3.97 1.33 -2.27; Mo -1.54 4.54 0.02; Ti 2.38 0.06 4.20; N -1.62 -4.04 2.18; N -1.67 -2.00 4.21; Mo 2.22 -4.47 0.01; N -1.77 2.11 4.24; N -1.80 4.19 2.19; Mo -2.39 0.07 -4.49; Mo -2.48 -3.81 -2.30; Mo -2.42 3.89 -2.27; N 2.28 4.14 2.17; Mo -0.58 2.65 -4.48; N 2.46 -4.08 2.19; N 2.33 2.11 4.20; N 2.42 -2.00 4.23; Mo 1.23 -2.52 -4.48; N 4.39 2.12 2.11; Mo 3.07 -3.75 -2.26; Mo -1.48 -2.50 -4.49; Mo 3.05 0.06 -4.49; Mo 3.13 3.94 -2.30; Mo 2.14 2.64 -4.49; N -3.77 0.05 4.20; Ti -3.68 -4.06 2.12; N 0.42 -4.06 4.28; N 0.24 4.17 4.28; Ti -3.73 -2.00 4.22; Ti -1.62 -4.05 4.27; Mo -3.30 2.63 -4.50; Ti -1.80 4.17 4.28; Ti 4.34 4.16 2.12; Ti 0.33 0.05 6.36; Ti 2.28 4.16 4.27; Ti 2.46 -4.07 4.28; Ti 4.38 2.11 4.22; N -1.72 0.06 6.37; Mo -4.23 -2.50 -4.50; N 0.37 -2.00 6.37; N 0.28 2.11 6.37; N 2.38 0.05 6.37; Mo -0.58 -5.08 -4.48; Mo -0.58 -1.23 -6.72; Ti -1.68 -1.99 6.38; N -3.67 -4.06 4.28; Mo 1.23 1.35 -6.72; Ti -1.77 2.10 6.43; Mo -1.48 1.34 -6.72; Ti 2.34 2.10 6.38; Mo 2.14 -5.08 -4.50; Mo 2.13 -1.22 -6.72; Ti 2.43 -1.99 6.43; N 4.33 4.17 4.28; Ti -3.76 0.05 6.40; Mo -3.31 -5.08 -4.50; Mo -3.30 -1.23 -6.70; Ti 0.43 -4.05 6.45; N -3.72 -2.00 6.41; Ti 0.23 4.16 6.45; Mo 0.32 -3.79 -6.72; N -1.63 -4.06 6.42; Mo 0.34 3.92 -6.72; N -1.81 4.17 6.45; Mo 3.95 1.35 -6.70; N 2.29 4.17 6.42; N 2.47 -4.06 6.45; N 4.38 2.11 6.41; Mo -2.39 -3.80 -6.72; Mo -2.40 3.92 -6.71; Mo 3.06 -3.79 -6.71; Mo 3.05 3.92 -6.72; N 0.33 0.06 8.38; Ti -3.68 -4.05 6.43; Ti -1.75 0.00 8.55; Ti 0.38 -1.95 8.50; Ti 0.27 2.06 8.50; Ti 4.34 4.16 6.43; N -1.67 -2.00 8.44; Ti 2.41 0.11 8.55; N 2.32 2.11 8.44; N -1.74 2.06 8.60; Mo 0.33 0.06 -9.01; N 2.40 -1.95 8.60; Mo -2.39 0.10 -8.92; N -3.77 0.06 8.55; Mo -0.59 2.66 -8.96; Mo 1.24 -2.54 -8.96; Mo 3.05 0.02 -8.92; Mo -1.46 -2.51 -8.98; N 0.41 -4.03 8.63; N 0.25 4.14 8.63; Ti -1.60 -4.04 8.55; Mo 2.12 2.63 -8.98; Ti -3.76 -2.05 8.65; Ti -1.77 4.20 8.61; Ti 2.26 4.15 8.55; Ti 2.42 -4.09 8.61; Mo -3.30 2.61 -8.90; Ti 4.41 2.16 8.65; Mo -4.23 -2.49 -8.90; N -3.67 -4.05 8.64; Mo -0.58 -5.09 -8.98; Mo 2.11 -5.08 -8.92; N 4.32 4.16 8.64; Mo -3.28 -5.09 -8.92; Mo -1.47 1.46 10.94; Mo -0.61 -1.22 -11.10; Mo 2.12 -1.34 10.94; Mo 1.26 1.34 -11.10; Mo 0.33 -3.86 10.83; Mo 0.32 3.98 10.83; Mo -3.26 -1.16 -11.05; Mo 3.91 1.27 -11.05; Mo -2.47 3.90 -11.00; Mo -2.47 -3.79 -11.08; Mo 3.12 -3.79 -11.00; Mo 3.13 3.91 -11.08"}, "run_times": ["relaxations with the learned potential PET-MAD, which propose the guest's sites, 4 runs (128 to 150 atoms): 63 to 535 s each on 16 vCPUs (AMD EPYC).", "r²SCAN relaxation, 14 runs (128 to 151 atoms): 151 to 1,362 s each on 8 vCPUs (AMD EPYC, Intel Xeon).", "r²SCAN single point, with a search for lower electronic states, in the DFT code, 3 runs (128 to 150 atoms): 35 to 75 s each on one H200.", "PBEsol stresses of the perfect crystal, for its lattice, in the DFT code (1 atoms): 5 s on 16 vCPUs (AMD EPYC).", "PBEsol single point, with a search for lower electronic states, in the DFT code, 3 runs (129 to 150 atoms): 24 to 35 s each on one H200.", "PBEsol single point, with a search for lower electronic states, in the DFT code, 2 runs (128 to 151 atoms): 269 to 678 s each on 16 vCPUs (AMD EPYC, Intel Xeon).", "RPBE stresses of the perfect crystal, for its lattice, in the DFT code (1 atoms): 4 s on 16 vCPUs (AMD EPYC).", "RPBE single point, with a search for lower electronic states, in the DFT code, 3 runs (129 to 150 atoms): 21 to 41 s each on one H200.", "RPBE single point, with a search for lower electronic states, in the DFT code, 2 runs (128 to 151 atoms): 164 to 708 s each on 16 vCPUs (AMD EPYC, Intel Xeon).", "r²SCAN single point, with a search for lower electronic states, in the DFT code, 9 runs (150 to 151 atoms): 739 to 2,700 s each on 16 vCPUs (AMD EPYC, Intel Xeon).", "r²SCAN relaxation (150 atoms): 21 s on one H200.", "r²SCAN relaxation, 8 runs (150 to 151 atoms): 359 to 1,573 s each on 16 vCPUs (AMD EPYC, Intel Xeon).", "r²SCAN single point, with a search for lower electronic states, in the DFT code, in which at least one calculation stopped for want of memory: 184 s on 16 vCPUs (AMD EPYC).", "r²SCAN single point, with a search for lower electronic states, in the DFT code (151 atoms): 1,858 s on 32 vCPUs (Intel Xeon).", "PBEsol single point, with a search for lower electronic states, in the DFT code, 3 runs (151 atoms): 41 to 45 s each on one H100.", "RPBE single point, with a search for lower electronic states, in the DFT code, 3 runs (151 atoms): 47 to 60 s each on one H100."]}